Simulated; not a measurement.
{"formula": "Mg3Rh5", "space_group": "Cmmm", "property": "magnetic ground state among collinear orders", "method": {"name": "r²SCAN", "program": "dft", "known_error": "On metals with no moment on V to Ni or in an f shell in our tests, it told rightly whether a magnet has a net moment or is an antiferromagnet in 4 of 7, gave moments to 7 of 18 that have no magnetic order, and made weak magnets' moments several times too large. Its competing phases and elements may have used any of our builds. Put on one zero, their energies agreed within 0.13 meV per atom in nine of ten, but about one magnetic run in fifty ended in another state."}, "notes": ["The moments are spins alone, and a site's is that within a sphere whose radius is about 0.4 of its atom's shortest bond.", "A label such as Rh1 counts that element's sites, in the structure's order."], "caution": "Some of these results are doubtful; see the notes after them.", "structure": {"cell": {"a": 6.115, "b": 8.691, "c": 4.364}, "sites": [["Mg", "2a", 0, 0, 0], ["Mg", "4j", 0, 0.2511, 0.5], ["Rh", "2b", 0.5, 0, 0], ["Rh", "4e", 0.25, 0.25, 0], ["Rh", "4h", 0.254, 0, 0.5]], "relaxed_in": "r²SCAN", "starting_structure": "a calculated one from the Alexandria database"}, "values": {"magnetic_order": "antiferromagnetic", "kind_of_order_is_decided_in_this_method": false, "net_moment_μB_per_formula_unit": 0.0, "site_moments_μB": {"Rh1": [0.57, -0.57], "Rh2": [0.28, -0.28, 0.0], "Rh3": [0.15, -0.15]}, "list_of_orders": [{"order": "parallel spins (0.3 to 0.9 μB on Rh)", "energy_meV_per_magnetic_atom": 0}, {"order": "the ground state's order (spins opposed in none of the Rh1–Rh1 pairs at 4.34 Å, none of the Rh1–Rh2 pairs at 5.09 Å, all at 5.12 Å and half of the Rh1–Rh1 pairs at 5.31 Å)", "energy_meV_per_magnetic_atom": 2.0}, {"order": "spins opposed in none of the Rh1–Rh1 pairs at 4.34 Å and all at 5.31 Å (0.4 μB on only 1/3 of the Rh)", "energy_meV_per_magnetic_atom": 8.3}]}, "ground_state": {"method": "r²SCAN", "program": "dft", "energy_above_hull_meV_per_atom": 75}, "notes_on_the_results": {"notes": ["By their coarse meshes of k-points, the list's energies can be several meV off.", "The magnetic order is undecided, since the lowest states are too close to rank with confidence. One of them has a net moment of 2.3 μB per formula unit, and the values are for another. Spins are parallel out to 4.36 Å, and opposed in half of the Rh1–Rh1 pairs at 5.31 Å and in all at 6.11 Å. That leaves out the Rh atoms with smaller moments. The spins form alternating (110) layers, 5.0 Å apart. DFT often gives a metal weak moments that the real one lacks, so this one's may not be real.", "This is the lowest state found from eight collinear starts. The list's distances and energies, per magnetic atom, are from rougher runs with fewer k-points, on the structure relaxed from parallel spins. With the two compared states relaxed and with the full k-points, this state lies 1.1 meV per magnetic atom below parallel spins. The list leaves out further states, from +9.0 up. The atoms that count as magnetic here are 1/5 of the Rh.", "In its magnetic order, a distortion strains the crystal by up to 0.2%, which is averaged out in the structure that is given.", "The ground state leaves out spin–orbit coupling, which is strong on Rh, and can change or remove the moments, and with them the order and any gap."]}}